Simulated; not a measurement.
{"formula": "CaCu2SnS4", "space_group": "I-42m", "property": "second-order optical susceptibility", "method": {"name": "r²SCAN perturbation theory to third order, for the electrons at low frequency with the ions held", "program": "The DFT code, with our own scripts for the figures over directions", "known_error": "In our tests on CdTe, ZnGeP₂, GaAs and ZnO, whose gaps in r²SCAN are under 1.5 eV, the largest entries were 1.2, 1.2, 1.35 and 3.2 times those measured with infrared light (ZnO's by Zu et al., arXiv:2304.14532), and a smaller entry was far rougher."}, "notes": ["The response has local fields but no excitons, and keeps r²SCAN's own gap, which is about 1.0 eV on its k-mesh, though a mesh can miss the band edges.", "d is half of χ⁽²⁾, in Voigt's notation with x, y and z along a, b and c. Symmetry, and Kleinman's at low frequency, gives the entries that aren't listed, and all change sign in the inverted crystal.", "A powder's d is Kurtz and Perry's root mean square over orientations, which ignores phase matching. The largest d is a size, without its sign.", "Copper's filled 3d levels lie too high in r²SCAN, which often makes the gap far too narrow, so the electrons' response may be several times too large.", "The values leave out spin–orbit coupling.", "The remaining notes are on the crystal's structure and ground state.", "r²SCAN puts Cu's and Ag's filled d levels too high, so such a compound's gap is typically 0.6 to 1.1 eV too narrow, and can close."], "values": {"powder_d_pm_per_V": 22.8, "largest_d_with_pump_and_harmonic_polarised_alike_pm_per_V": 31.2, "light_polarised_for_that_d": "at θ = 55° from z and φ = 45° from x", "d_pm_per_V": {"d14": -27.0}, "refractive_indices_for_light_polarised": {"across c": 2.639, "along c": 2.707}, "miller_ratio_pm_per_V": 0.101}, "structure": {"cell": {"a": 5.885, "c": 10.251}, "sites": [["Ca", "2a", 0, 0, 0], ["Cu", "4d", 0, 0.5, 0.25], ["Sn", "2b", 0, 0, 0.5], ["S", "8i", 0.2279, 0.2279, 0.3539]], "relaxed_in": "r²SCAN", "starting_structure": "a calculated one from the Alexandria database"}, "ground_state": {"method": "r²SCAN", "program": "dft", "energy_above_hull_meV_per_atom": 93, "magnetic_order": "none"}, "notes_on_the_results": {"notes": ["Miller's ratio is the powder's d over the cube of the mean linear susceptibility. The run bounds its own numerical error at 0.03 pm/V in an entry of d."]}, "run_times": {"this_property": ["r²SCAN DFPT Raman tensors and χ⁽²⁾ with their ground state (8 atoms, 4×4×4 k-mesh, 8×8×8 k-mesh for the density and further k-points of its own for the field's response): 78 s on 16 vCPUs (AMD EPYC)."]}}